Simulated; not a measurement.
{"formula": "NbV4Mn5", "space_group": "P4/mmm", "property": "orbital make-up of the electronic states", "method": {"name": "r²SCAN, with Löwdin's projections of the states", "program": "our DFT code", "known_error": "In our tests on 61 crystals, our DFT code and VASP agreed within 0.05 eV on a centre and 1 point on a share nine times in ten, but another choice of orbitals often changes a share by 10 to 60% of itself, and typically moves a centre by 0.1 eV, or by 0.3 for an early metal's d and 0.7 for a metal's p."}, "notes": ["Our DFT code projects the states on free atoms' orbitals, made orthogonal by Löwdin's method, and our own script averages over energy, so counts and shares are approximate.", "A shell's centre is the mean energy of the middle 80% of its filled states, over all its element's atoms, and its marks are the means around their 10% and 90% points. Its count includes its share of the bonds, so a formally empty shell has one too.", "Energies are from the Fermi level, and states are counted down to −12 eV, or −17 for Nb 4d and V 3d. A shell may have gaps between its marks, so its centre is a mean and needn't be a level. Weight in a distant band can pull a mark far out, and the centre too.", "Densities of states are of both spins, and are converged to about 5%, except beside narrow peaks and in dips. Those at the Fermi level are averaged over about 0.1 eV, so beside a steep edge they take in its tail.", "The rest of the states lies in shells that aren't named, such as most elements' outer s, or in no orbital, as between the atoms. Most metals' empty p shells aren't projected on, so their neighbours' counts and shares take in part of that weight.", "The remaining notes are on the crystal's structure and ground state.", "r²SCAN can give a metal moments that are too large, or that the real one lacks, and can choose the wrong order.", "r²SCAN's large moments on V made several metals' volumes over 5% too large in our tests."], "values": {"filled_shells": {"Nb 4d": {"electrons_per_atom": 4.5, "centre_eV": -1.94, "lower_mark_eV": -3.9, "upper_mark_eV": -0.6}, "V 3d": {"electrons_per_atom": 3.9, "centre_eV": -1.94, "lower_mark_eV": -3.7, "upper_mark_eV": -0.6}, "Mn 3d": {"electrons_per_atom": 5.8, "centre_eV": -2.45, "lower_mark_eV": -3.7, "upper_mark_eV": -1.0}}, "states_at_the_fermi_level_per_eV_per_atom": 0.5, "mean_states_per_eV_per_atom_in_ranges_from_the_fermi_level": {"−1.5 to 0 eV": 1.05, "−0.3 to 0 eV": 0.5, "0 to 0.3 eV": 0.37, "0 to 1.5 eV": 0.78}, "shares_at_the_fermi_level_percent": {"V 3d": 47, "Mn 3d": 28, "Nb 4d": 7, "the rest": 18}, "states_at_the_fermi_level_per_eV_per_atom_of_its_element": {"Nb 4d": 0.35, "V 3d": 0.58, "Mn 3d": 0.28}}, "structure": {"cell": {"a": 2.957, "c": 15.725}, "sites": [["Nb", "1a", 0, 0, 0], ["V", "2g", 0, 0, 0.213], ["V", "2g", 0, 0, 0.4046], ["Mn", "1d", 0.5, 0.5, 0.5], ["Mn", "2h", 0.5, 0.5, 0.1213], ["Mn", "2h", 0.5, 0.5, 0.3099]], "relaxed_in": "r²SCAN", "starting_structure": "a calculated one from the Alexandria database"}, "ground_state": {"method": "r²SCAN", "program": "our DFT code", "energy_above_hull_meV_per_atom": 8, "magnetic_order": "antiferromagnetic"}, "notes_on_the_results": {"notes": ["Within 1.5 eV of the Fermi level the density of states, per eV and atom and averaged over about 0.1 eV, is highest (1.67) at +1.45 eV. Within 1.5 eV of the Fermi level it is lowest (0.34) at +0.20 eV."]}, "run_times": {"this_property": ["Our DFT code, r²SCAN single point with density of states (20 atoms, 432 k-points, 1,452-point k-mesh for the density of states, spin-polarised): 83 s on 16 vCPUs (AMD EPYC)."]}}